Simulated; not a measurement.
{"formula": "Mg8Ir4B", "space_group": "Fd-3m", "property": "Mössbauer parameters", "of": {"nucleus": "193Ir"}, "method": {"name": "r²SCAN", "program": "dft", "known_error": "These runs use's own PAW data, which differ from the ground state's."}, "notes": ["Spin–orbit coupling is left out, which can move the gradients at and beside Ir. In our tests it moved some heavy elements' by next to nothing, and Bi's in Bi₂Se₃ by over half."], "values": {"sites": {"Ir": {"isomer_shift_mm_per_s": 1.05, "quadrupole_splitting_mm_per_s": -1.67, "Vzz_1e21_V_per_m2": -10.9, "asymmetry": 0, "Vzz_axis": "along ⟨111⟩ (towards a neighbouring B)"}}}, "structure": {"origin_choice": 2, "cell": {"a": 12.157}, "sites": [["Mg", "16c", 0, 0, 0], ["Mg", "48f", 0.4195, 0.125, 0.125], ["Ir", "32e", 0.2224, 0.2224, 0.2224], ["B", "8a", 0.125, 0.125, 0.125]], "relaxed_in": "r²SCAN", "starting_structure": "a guess, made by putting other elements into another crystal's structure, and relaxing or resizing it with learned potentials"}, "ground_state": {"method": "r²SCAN", "program": "dft", "energy_above_hull_meV_per_atom": 15, "magnetic_order": "none"}, "notes_on_the_results": {"notes": ["The parameters are for atoms at rest. Velocities are for the γ ray of 73 keV. The splitting has the sign of eQVzz, for the ground level's tabulated quadrupole moment Q of +751 mb (Stone, IAEA, INDC(NDS)-0833, 2021).", "By Löwdin's projections in the DFT code, Ir's d orbitals hold 8.65 electrons, and dxy + dx²−y² − (dxz + dyz)/2 − dz² is +0.28, with z along the axis of Vzz. These counts move charge from anions to cations, so they compare only between sites with like neighbours, and to about 0.03 electron. A positive imbalance makes Vzz more positive, but uneven p orbitals, which aren't counted, often outweigh it.", "The isomer shift is against Ir metal, from the density at the nucleus by a straight line that is fitted to the measured shifts of 7 sites. So few sites make the known error itself unsure, and five of them are complex ions, which we calculated in salts of our own choice."]}, "run_times": {"this_property": ["r²SCAN single point with electric field gradients (26 atoms, 6×6×6 k-mesh): 66 s on 4 vCPUs (Intel Xeon).", "r²SCAN single point with electric field gradients on a coarser k-mesh as a check (26 atoms, 5×5×5 k-mesh): 18 s on 4 vCPUs (Intel Xeon).", "r²SCAN single point (26 atoms, 6×6×6 k-mesh): 18 s on 16 vCPUs (Intel Xeon).", "Together these used 10 vCPU-minutes."]}}